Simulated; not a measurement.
{"guest": "Ga", "face": "tetragonal MoSi₂(110)", "about": "Ga in place of Si, from the face inwards. That bears on whether it gathers at the face of a growing film of MoSi2, or is buried in it. The face was cut from the crystal with a = 3.22, c = 7.87 Å, with Mo and Si outermost.", "method": "Plane-wave PAW DFT in VASP 6.6.1, with its usual datasets at 450 eV. rev-vdW-DF2 made the structures, from the proposals of the learned potential PET-MAD. RPBE, BEEF-vdW and r²SCAN+rVV10 are single points on those, with all lengths scaled to each one's own lattice. The face is an ideal one, in a small cell with no other defect, and energies are electronic unless they say otherwise. The slab is Mo18Si36, 11.4 Å thick with its lowest 18 atoms held, in a cell of 0.54 nm² by 24.9 Å. Its k-mesh is 3×3 for structures and 5×5 for energies, which are extrapolated from a Gaussian smearing of 0.2 eV, and have a dipole correction. The slab's runs have no spin, and each state was tested for a magnet from one start in rev-vdW-DF2. Against rev-vdW-DF2's, lengths are +0.5% in RPBE, +0.0% in BEEF-vdW, -0.5% in r²SCAN+rVV10. The guest is counted from GaH3 less 3/2 H2, in the gas, and the atom that it replaces from solid Si, which needn't be in equilibrium with this compound.", "search": "One Si atom was replaced in each of 3 of its planes. At each site, PET-MAD relaxed 32 starts up to 1.5 Å off the site, and DFT the lowest one or two that stayed within 2.4 Å of it and left the other atoms on theirs. Any structure in which whole planes of the film had slid was set aside, even if lower, since these values are for the unfaulted film. The guest may be lower between the atoms, on top of the face, or where a neighbour has filled the site, none of which is sought here, and nor is any barrier.", "known_errors": ["Our check against measurements, mostly quoted ones, had only lone atoms in pure metals, with no halogen and only two on a lattice site. It added the interstitials' zero-point energies. For the deepest H's energy against the enthalpy of solution in the bulk, in 14 cases (H), rev-vdW-DF2 was off by a mean 0.11 eV (24% of their mean size), and by 21% in the changes between them, which met our mark. The first figure is 42% in RPBE, 52% in BEEF-vdW and 23% in r²SCAN+rVV10. For the face's state against the deepest, beside the enthalpy of segregation, in 15 cases (C, S, Si and H), rev-vdW-DF2 was off by a mean 0.29 eV (23% of their mean size), and by 56% in the changes between them, which missed our mark. The first figure is 25% in RPBE, 25% in BEEF-vdW and 30% in r²SCAN+rVV10. Those on a lattice site were off by 0.70 eV (50%) and 0.75 eV (79%), against measurements that we had marked beforehand as weak.", "In random samples, the differences between a case's states and tops moved by a mean 0.01 eV (1% of their mean size) and at most 0.10 eV, in 174 cases, with two more k-points each way in rev-vdW-DF2. Lone atoms' formation energies then moved by a mean 0.01 eV (1% of their mean size) and at most 0.14 eV, in 171 cases. The Bader charges' grid wasn't tested.", "Our DFT code, a second code with its own datasets, differed on the energies between states and tops by a mean 0.02 eV (1% of their mean size) and at most 0.14 eV, in 122 cases, and in r²SCAN+rVV10 by a mean 0.02 eV (1% of their mean size) and at most 0.15 eV, in 122 cases. It didn't repeat the formation energies.", "On lattice sites, a larger slab moved those differences in rev-vdW-DF2 by a mean 0.11 eV (13% of their mean size) and at most 0.53 eV, in 18 cases, and the formation energies by a mean 0.09 eV (5% of their mean size) and at most 0.59 eV, in 20 cases.", "Between the atoms, a larger slab moved those differences in rev-vdW-DF2 by a mean 0.08 eV (4% of their mean size) and at most 0.37 eV, in 9 cases, and the formation energies by a mean 0.05 eV (4% of their mean size) and at most 0.20 eV, in 9 cases.", "With three times the starts, on the same potential, 1 of 119 states and 1 of 15 tops were new or over 0.05 eV lower."], "sites": [{"site_under_the_outermost_atoms_Å": 0.0, "the_guest_lies": "in the site", "formation_energy_eV": {"rev-vdW-DF2": -1.44, "RPBE": -1.08, "BEEF-vdW": -1.31, "r²SCAN+rVV10": -1.51, "range": "0.43 eV, 32% of their mean size", "signs": "agree"}, "energy_over_that_at_4.5_Å_eV": {"rev-vdW-DF2": -0.58, "RPBE": -0.6, "BEEF-vdW": -0.66, "r²SCAN+rVV10": -0.54, "range": "0.12 eV, 20% of their mean size", "signs": "agree"}, "in_rev-vdW-DF2": {"move_off_the_site_Å": 0.21, "height_over_the_clean_face's_outermost_atoms_Å": 0.21, "nearest_neighbours_Å": {"Si": [2.56, 2.64, 2.64, 2.79], "Mo": [2.7, 2.7, 2.73, 2.84]}, "bader_charge_e": 0.1, "largest_move_of_a_film_atom_Å": 0.07, "it_and_its_neighbours_Å": "Ga 0.00 0.00 0.21; Si 1.27 -2.21 -0.02; Si 1.27 2.30 -0.03; Si -2.63 0.05 -0.03; Mo -1.36 -2.31 -0.08; Mo 2.68 0.02 -0.08; Mo -1.36 2.35 -0.09; Si -0.68 1.17 -2.23; Mo 0.65 -1.13 -2.31"}}, {"site_under_the_outermost_atoms_Å": 2.3, "the_guest_lies": "in the site", "formation_energy_eV": {"rev-vdW-DF2": -0.77, "RPBE": -0.38, "BEEF-vdW": -0.56, "r²SCAN+rVV10": -0.85, "range": "0.47 eV, 73% of their mean size", "signs": "agree"}, "energy_over_that_at_4.5_Å_eV": {"rev-vdW-DF2": 0.1, "RPBE": 0.1, "BEEF-vdW": 0.09, "r²SCAN+rVV10": 0.11, "range": "0.02 eV, of values near zero", "signs": "agree"}, "in_rev-vdW-DF2": {"move_off_the_site_Å": 0.03, "height_over_the_clean_face's_outermost_atoms_Å": -2.25, "nearest_neighbours_Å": {"Si": [2.58, 2.64, 2.64, 2.64, 2.65], "Mo": [2.62, 2.66, 2.67, 2.67, 2.7]}, "bader_charge_e": 0.1, "largest_move_of_a_film_atom_Å": 0.1, "it_and_its_neighbours_Å": "Ga 0.00 0.00 -2.25; Si 1.29 -2.24 -2.24; Mo 0.68 -1.18 -0.01; Si -0.68 1.17 0.02; Si 1.31 2.29 -2.25; Si -2.64 0.01 -2.25; Si -0.66 1.14 -4.54; Mo -1.33 2.30 -2.29; Mo 2.67 -0.01 -2.30; Mo -1.33 -2.31 -2.30; Mo 0.67 -1.16 -4.59"}}, {"site_under_the_outermost_atoms_Å": 4.5, "the_guest_lies": "in the site", "formation_energy_eV": {"rev-vdW-DF2": -0.87, "RPBE": -0.48, "BEEF-vdW": -0.65, "r²SCAN+rVV10": -0.96, "range": "0.48 eV, 65% of their mean size", "signs": "agree"}, "in_rev-vdW-DF2": {"move_off_the_site_Å": 0.03, "height_over_the_clean_face's_outermost_atoms_Å": -4.54, "nearest_neighbours_Å": {"Si": [2.61, 2.63, 2.63, 2.63, 2.65], "Mo": [2.65, 2.66, 2.67, 2.67, 2.69]}, "bader_charge_e": 0.1, "largest_move_of_a_film_atom_Å": 0.07, "it_and_its_neighbours_Å": "Ga 0.00 0.00 -4.54; Si 1.30 -2.26 -4.53; Si 1.32 2.27 -4.54; Si -2.63 -0.01 -4.54; Si -0.66 1.14 -6.81; Mo -1.32 2.30 -4.54; Si -0.66 1.14 -2.23; Mo 0.67 -1.17 -2.24; Mo 2.67 -0.02 -4.54; Mo -1.33 -2.32 -4.54; Mo 0.67 -1.17 -6.86"}}], "run_times": ["rev-vdW-DF2 single points on a crystal at several volumes in VASP, 2 runs (2 to 3 atoms): 395 to 444 s each on 16 vCPUs (AMD EPYC).", "RPBE single points on a crystal at several volumes in VASP, 2 runs (2 to 3 atoms): 23 to 72 s each on 16 vCPUs (AMD EPYC).", "BEEF-vdW single points on a crystal at several volumes in VASP, 2 runs (2 to 3 atoms): 395 to 454 s each on 16 vCPUs (AMD EPYC).", "r²SCAN+rVV10 single points on a crystal at several volumes in VASP, 2 runs (2 to 3 atoms): 367 to 568 s each on 16 vCPUs (AMD EPYC).", "a search with the learned potential PET-MAD, 4 runs (54 atoms): 38 to 50 s each on 16 vCPUs (AMD EPYC).", "rev-vdW-DF2 relaxation of a slab in VASP, with the learned potential PET-MAD choosing the steps, 6 runs (54 atoms): 353 to 2,039 s each on 16 vCPUs (AMD EPYC, Intel Xeon).", "rev-vdW-DF2 single point on a slab in VASP, with Bader's charges by critic2, 4 runs (54 atoms): 416 to 705 s each on 16 vCPUs (AMD EPYC, Intel Xeon).", "RPBE, BEEF-vdW and r²SCAN+rVV10 single points on a slab in VASP, 4 runs (54 atoms): 2,661 to 4,940 s each on 16 vCPUs (AMD EPYC).", "rev-vdW-DF2 test for spin in VASP, 4 runs (54 atoms): 957 to 5,185 s each on 16 vCPUs (AMD EPYC).", "rev-vdW-DF2 relaxation of a molecule, and its single points in four functionals, in VASP, 2 runs (2 to 4 atoms): 132 to 321 s each on 16 vCPUs (AMD EPYC)."]}